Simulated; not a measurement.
{"formula": "Cu3Si", "space_group": "Pm-3m", "property": "shifts of the vibrations at Γ with pressure", "method": {"name": "harmonic modes at Γ, from force constants by perturbation theory in r²SCAN, in cells with 2% less and more volume, with the shape and atoms relaxed", "program": "The DFT code, with our own scripts for the modes and their slopes", "known_error": "In our only test on a metal, Sb, the slope was nearly twice the measured one, while in 14 insulators without moments, half of 62 measured slopes, all under 10 cm⁻¹ per GPa, were met within 0.4."}, "notes": ["A Grüneisen parameter is −d ln ν/d ln V, and a slope is that times the frequency over the bulk modulus, both at zero pressure and 0 K.", "In our tests, two codes' Grüneisen parameters differed by up to 0.15 for lines above 170 cm⁻¹, and mostly by up to 0.4 for those from 90 to 150, and none under 90 was compared. For a line near 90 cm⁻¹ that pressure softens fast, they were −5.9 and −4.4.", "In our tests on 20 non-magnetic metals in r²SCAN, 1.5 times the k-points along each axis changed the highest line's Grüneisen parameter by 3% or less in 18, and by 10 and 14% in the other two.", "The k-points can move a metal's low modes far: in our tests a denser mesh raised one by half in one metal, and made a large imaginary one real in another."], "caution": "Some of these results are doubtful; see the notes after them.", "values": {"highest_mode_slope_cm-1_per_GPa": 4.3, "highest_mode_gruneisen_parameter": 2.49, "least_gruneisen_parameter_of_modes_from_50_cm-1": 2.04, "modes": [{"frequency_cm-1": 144, "symmetry": "T2u", "allowed_in": "neither Raman nor infrared", "gruneisen_parameter": 2.8, "slope_cm-1_per_GPa": 2.5, "kinetic_energy_and_motion": "Cu 100%"}, {"frequency_cm-1": 222, "symmetry": "T1u", "allowed_in": "infrared", "gruneisen_parameter": 2.04, "slope_cm-1_per_GPa": 2.8, "kinetic_energy_and_motion": "Cu 80%, Si 20%"}, {"frequency_cm-1": 282, "symmetry": "T1u", "allowed_in": "infrared", "gruneisen_parameter": 2.49, "slope_cm-1_per_GPa": 4.3, "kinetic_energy_and_motion": "Si 67%, Cu 33%; stretches Cu–Si"}], "bulk_modulus_GPa": 164}, "structure": {"cell": {"a": 3.596}, "sites": [["Cu", "3c", 0, 0.5, 0.5], ["Si", "1a", 0, 0, 0]], "relaxed_in": "r²SCAN", "starting_structure": "a calculated one from the Alexandria database"}, "ground_state": {"method": "r²SCAN", "program": "dft", "energy_above_hull_meV_per_atom": 36, "magnetic_order": "none"}, "notes_on_the_results": {"notes": ["If it's really a metal, free electrons largely hide the infrared lines.", "A separate calculation of its harmonic spectrum, by frozen waves, found no imaginary mode at its own wavevectors.", "The remaining notes are on the crystal's structure and ground state.", "Another structure of this formula, one built by analogy in space group Pmmn, lies 24 meV per atom below the crystal."]}, "run_times": {"this_property": ["r²SCAN relaxation in a fixed cell, 3 runs (4 atoms, 4,394 k-points, 1 step): 7 to 8 s each on 4 vCPUs (AMD EPYC), summing to 22 s.", "r²SCAN DFPT Γ-point phonons with their ground state, 3 runs (4 atoms, 4,394 k-points): 98 s to 4.3 min each on 16 vCPUs, summing to 8.3 min.", "Together these used 2.2 vCPU-hours."]}}